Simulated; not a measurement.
{"formula": "CuAlS2", "space_group": "P-4m2", "property": "point defect", "of": {"defect": "interstitial S"}, "method": {"name": "HSE06 supercell at one k-point, with the atoms held where r²SCAN left them after a search in PBEsol, and corrected for its size", "program": "VASP 6.6.1, with our DFT code for the band gap and the permittivities, and pydefect 0.10.1 for the correction"}, "notes": ["Charges from +2 to −2 were calculated, in a supercell of 48 atoms whose images lie 9.9 Å apart. There, at one mean-value k-point, away from Γ, VASP relaxed 19 defect structures with PBEsol, and then, with r²SCAN, the best at each charge that the defect held. A relaxation stops, often at its first step in the second functional, once it is predicted to gain under 4 meV more in the first or 8 meV in the second, and that gain is counted. One that runs out of steps may have up to 50 meV left. The size correction (after Kumagai and Oba) uses a static permittivity of 7.7 to 8.2 by axis.", "VASP then ran HSE06 on six of the defect's structures and on the perfect cell, with the atoms held. Those are the states that were stable in r²SCAN or might become so, and the hybrid hasn't tested any other charge. The valence-band top is the perfect cell's highest level, moved by r²SCAN's step from its k-point to the true top, and the gap of 2.8 eV is HSE06's by our DFT code.", "Only its likeliest places were calculated, so a lower one may have been missed. Only the nearest neighbours are listed, so longer bonds may be left out.", "The remaining notes are on the crystal's structure and ground state.", "r²SCAN puts Cu's and Ag's filled d levels too high, so such a compound's gap is typically 0.6 to 1.1 eV too narrow, and can close."], "caution": "Some of these results are doubtful; see the notes after them.", "values": {"host_band_gap_eV": 2.76, "stable_charges": [0, -2], "transition_levels": [{"charges": "0/-2", "above_valence_band_eV": 1.95, "below_conduction_band_eV": 0.81}]}, "structure": {"cell": {"a": 3.709, "c": 5.326}, "sites": [["Cu", "1a", 0, 0, 0], ["Al", "1c", 0.5, 0.5, 0.5], ["S", "2g", 0, 0.5, 0.2529]], "relaxed_in": "r²SCAN", "starting_structure": "a calculated one from the Open Quantum Materials Database"}, "ground_state": {"method": "r²SCAN", "program": "our DFT code", "energy_above_hull_meV_per_atom": 13, "magnetic_order": "none"}, "notes_on_the_results": {"notes": ["As the Fermi level rises through the gap, the defect's charge goes from 0 to −2. (0/−2) lies 1.95 eV above the valence-band top and 0.81 eV below the conduction-band bottom. It takes more than one electron at once (negative U), and there the charge −1 lies 0.16 eV higher. No positive state was found to be stable in the gap.", "Counting from the valence-band top, the study from r²SCAN's energies, in the same gap, has (0/−2) at 2.05 eV.", "At a charge of −2, it has 2 Cu at 2.23 to 2.33 Å and 2 Al at 2.31 to 2.35 Å, and one S atom has moved 1.2 Å away from it. At a charge of 0, it has 1 S at 2.16 Å, 1 Cu at 2.23 Å and 2 Al at 2.39 Å, and one S atom has moved 1.1 Å away from it.", "HSE06 often makes so wide a gap too narrow, by a few tenths of an eV or, in the widest, by over 2 eV, so levels may lie further from one edge or both than is given, and one just inside the true gap may be missed.", "The remaining notes are on the crystal's structure and ground state.", "The crystal lies 13 meV per atom above another structure of this formula, a measured one (COD 9009930) in space group I-42d."], "on_the_method": {"known_error": "This sort of defect wasn't checked systematically, but donors' levels deeper than 0.1 eV were 0.3 eV from measured ones on average, and anion vacancies' 0.5 eV."}}, "run_times": {"this_property": ["Our DFT code, r²SCAN single point (4 atoms, 108 k-points): 5 s on 4 vCPUs (AMD EPYC).", "Our DFT code, HSE06 single point with band energies (4 atoms, 108 k-points, bands at 1 k-point): 11 s on 16 vCPUs (AMD EPYC).", "Our DFT code, r²SCAN single point with band energies (4 atoms, 256 k-points, bands at 4 k-points): 6 s on 4 vCPUs (AMD EPYC).", "Our DFT code, r²SCAN DFPT Γ-point phonons, permittivity and Born charges with their ground state (4 atoms, 192 k-points, further k-points of its own for the field's response): 41 s on 4 vCPUs (AMD EPYC).", "pydefect, finite-size charge corrections, 28 runs: 2 to 5 s each on 4 vCPUs, summing to 69 s.", "Its runs, timed or not, include those on the perfect crystal, and the semilocal search for the defect's structures."]}}